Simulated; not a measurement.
{"formula": "Y5Ir2O12", "space_group": "C2/m", "property": "effective masses", "method": {"name": "r²SCAN without spin–orbit coupling or phonons, as the bare bands' conductivity masses, averaged over each edge's carriers at 300 K", "program": "The DFT code and BoltzTraP2 26.3.1"}, "notes": ["A carrier's mass is the harmonic mean over directions.", "The distance to the next band is the least at one k-point, among the states within 0.1 eV of the edge.", "The masses are averaged over magnetic domains.", "Spin–orbit coupling on its heavy atoms can change the masses markedly.", "The moments are held in their order, which a real crystal may have lost at 300 K. Another order, even of nearly the same energy, can halve or double a heavy mass.", "The remaining notes are on the crystal's structure and ground state.", "The ground state's band edges weren't searched for again with spin–orbit coupling, so its gap with that may be too wide. The ground state's two gaps alone don't show whether spin–orbit coupling has inverted the bands.", "The magnetic orders were compared without spin–orbit coupling, which is strong on Ir, and can change which is lowest.", "r²SCAN can choose the wrong magnetic order, or give one to a crystal that really has none."], "caution": "Some of these results are doubtful; see the notes after them.", "structure": {"cell": {"a": 12.3, "b": 5.954, "c": 7.185, "beta": 107.09}, "sites": [["Y", "2a", 0, 0, 0], ["Y", "4i", 0.3008, 0, 0.1389], ["Y", "4i", 0.3073, 0, 0.6694], ["Ir", "4h", 0, 0.2477, 0.5], ["O", "4i", 0.0001, 0, 0.32], ["O", "4i", 0.4999, 0, 0.6864], ["O", "8j", 0.152, 0.2492, 0.0735], ["O", "8j", 0.1656, 0.2655, 0.5844]], "relaxed_in": "r²SCAN", "starting_structure": "a calculated one from the Alexandria database"}, "values": {"electron_mass_mₑ": 21, "electron_masses_by_direction_mₑ": {"at 2° from a": 14, "along b": 27, "at 2° from the normal to the ab plane": 32}, "electron_density_of_states_mass_mₑ": 14, "effective_density_of_conduction_states_at_300_K_per_cm3": 1.3e+21, "distance_to_the_next_conduction_band_of_its_spin_eV": 0.02, "hole_mass_mₑ": 5.9, "hole_masses_by_direction_mₑ": {"along b": 2.7, "at 6° from a": 13, "at 6° from the normal to the ab plane": 17}, "hole_density_of_states_mass_mₑ": 9.3, "effective_density_of_valence_states_at_300_K_per_cm3": 7.1e+20, "distance_to_the_next_valence_band_of_its_spin_eV": 0.34}, "ground_state": {"method": "r²SCAN", "program": "dft", "energy_above_hull_meV_per_atom": 9, "magnetic_order": "antiferromagnetic"}, "notes_on_the_results": {"notes": ["The gap of these bands, 0.25 eV, is well under HSE06's, 0.73, but HSE06 can overstate the gaps of such compounds, so either may be the nearer.", "The real crystal may be a metal, without these band edges.", "The magnetic cell is twice as large as the crystal's primitive cell. That folds the bands, so the next band can be the same one, brought from another wavevector.", "The remaining notes are on the crystal's structure and ground state.", "Without a U, the gap in r²SCAN of a compound with moments on an open d shell can be several times too narrow."], "on_the_method": {"known_error": "We have no test on magnets or on bands as narrow as its electrons' and holes', whose masses depend strongly on the functional, and whose real carriers often hop as small polarons."}}, "run_times": {"this_property": ["r²SCAN single point with band energies, 6 runs (38 atoms, 256 k-points, spin-polarised): from 96 s (bands at 2 k-points) to 8.6 min (bands at 320 k-points) on 16 vCPUs (AMD EPYC), summing to 25 min.", "BoltzTraP2, band interpolation and Boltzmann transport (38 atoms, 12 bands, 374 irreducible k-points): 8 s on 4 vCPUs (AMD EPYC).", "Together these used 6.7 vCPU-hours."]}}